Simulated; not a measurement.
{"formula": "TlSrRhF6", "space_group": "Imma", "property": "relaxed structure and formation energy", "method": {"name": "r²SCAN", "program": "our DFT code", "known_error": "On oxides and halides in our tests, it missed measured formation enthalpies by 0.07 eV per atom and volumes by 1% on average. Its competing phases and elements may have used any of our builds. Put on one zero, their energies agreed within 0.13 meV per atom in nine of ten, but about one magnetic run in fifty ended in another state."}, "notes": ["A learned potential took the relaxation's first steps, and DFT finished it. No distortion of lower symmetry was looked for, except any that an order of spins or orbitals brings, so the crystal may be unstable against one.", "The values with spin–orbit coupling rest on a further run, with no atom moved. All the others leave it out. In our tests on six compounds, our DFT code and VASP differed by 0.01 eV per atom on average in the coupling's effect on the formation energy.", "The hull is built from a list of measured and predicted phases of these elements, in the same method. Most of those were relaxed by a learned potential and then loosely by DFT, which in a few left the potential's cell as it was.", "In our tests the cohesive energies of 22 transition metals missed by 0.4 eV per atom on average, and a compound carries its elements' errors in proportion.", "Without spin–orbit coupling, which lowers free atoms of Tl, Pb, Bi and Po, the cohesive energy is too high.", "A label such as F1 counts that element's sites, in the structure's order.", "The formation energy is relative to hcp Tl, fcc Sr (ferromagnetic in r²SCAN, unlike the real metal; the moments lower that metal by about 8 meV per Sr atom), fcc Rh and F₂ molecules.", "Our list of phases has no other structure of this formula, so none was compared.", "In our tests on compounds of Rh, Ir, Pd, Pt or Au with oxygen or a halogen, the gap in r²SCAN was typically 30 to 50% narrower than HSE06's, which may itself be too wide."], "structure": {"cell": {"a": 7.346, "b": 8.062, "c": 10.205}, "sites": [["Tl", "4e", 0, 0.25, 0.5983], ["Sr", "4a", 0, 0, 0], ["Rh", "4c", 0.25, 0.25, 0.25], ["F", "4e", 0, 0.25, 0.1744], ["F", "4e", 0, 0.25, 0.8772], ["F", "16j", 0.2095, 0.077, 0.3834]], "relaxed_in": "r²SCAN", "before_relaxation": {"source": "a calculated one from the Alexandria database", "space_group": "Imma", "cell": {"a": 7.514, "b": 8.138, "c": 10.425}, "sites": [["Tl", "4e", 0, 0.25, 0.6043], ["Sr", "4a", 0, 0, 0], ["Rh", "4c", 0.25, 0.25, 0.25], ["F", "4e", 0, 0.25, 0.1775], ["F", "4e", 0, 0.25, 0.878], ["F", "16j", 0.2139, 0.0754, 0.3831]]}}, "values": {"formation_energy_eV_per_atom": -2.64, "energy_above_hull_meV_per_atom": 41, "cohesive_energy_eV_per_atom": 4.26, "band_gap_eV": 1.38, "gap_is_direct": false, "least_direct_gap_eV": 1.54, "density_g_per_cm3": 5.59, "volume_Å3_per_atom": 16.79, "magnetic_order": "none", "formation_energy_with_spin_orbit_eV_per_atom": -2.619, "band_gap_with_spin_orbit_eV": 1.38, "least_direct_gap_with_spin_orbit_eV": 1.54, "dimensions_of_bonding": 3, "is_polar": false, "nearest_neighbours_Å": {"Rh–F": 1.97, "Sr–F": 2.37, "Tl–F": 2.85}, "neighbours": {"Tl": "9 F (1 at 2.85, 4 at 3.02 and 4 at 3.06 Å)", "Sr": "8 F (2 at 2.37, 4 at 2.52 and 2 at 2.69 Å)", "Rh": "6 F (4 at 1.97 and 2 at 1.99 Å) [RhF₆ octahedron, angles 83 to 97°]", "F1": "2 Rh at 1.99 Å (134° apart) and 2 Sr at 2.69 Å", "F2": "2 Sr at 2.37 Å (116° apart) and 1 Tl at 2.85 Å", "F3": "1 Rh at 1.97 Å, 1 Sr at 2.52 Å and 2 Tl at 3.02 and 3.06 Å"}, "shortest_distances_of_other_pairs_Å": {"Rh–Rh": 3.67, "Sr–Rh": 3.73}, "lowest_mixture_of_other_formulas": [{"formula": "Sr2RhF7", "space_group": "P2_1/c", "share_of_atoms": 0.556, "formation_energy_eV_per_atom": -3.289, "structure_is_from": "the Materials Project"}, {"formula": "Tl3RhF6", "space_group": "C2/m", "share_of_atoms": 0.278, "formation_energy_eV_per_atom": -1.935, "structure_is_by_analogy": true}, {"formula": "TlRhF4", "space_group": "C2/c", "share_of_atoms": 0.167, "formation_energy_eV_per_atom": -1.897, "structure_is_from": "OQMD"}], "energy_above_that_mixture_meV_per_atom": 41}, "notes_on_the_results": {"notes": ["Through its 9 F, Tl shares faces with 2 Tl, edges with 4 Sr and 2 Rh, and corners with 2 Sr and 4 Rh. Through its 8 F, Sr shares edges with 4 Tl, 2 Sr and 4 Rh, and corners with 2 Tl. Through its 6 F, Rh shares edges with 2 Tl and 4 Sr, and corners with 4 Tl and 2 Rh (Rh–F–Rh 134°).", "No moments survive from a start with parallel spins.", "The band gap is indirect, from the zone-boundary point k = (0, 0, 1) to Γ. The least direct gap lies at the zone-boundary point k = (0, 0, 1). Here k is in the reciprocal axes of the conventional cell."]}, "run_times": {"relaxation_and_ground_state": ["The learned potential PET-MAD, first guess at the structure, which DFT may not use (18 atoms): 16 s on 4 vCPUs (AMD EPYC).", "Our DFT code, r²SCAN single point, 2 runs (18 atoms, 3×3×3 k-mesh): 16 s and 19 s (spin-polarised) on 4 vCPUs (Intel Xeon).", "Our DFT code, r²SCAN relaxation (18 atoms, 3×3×3 k-mesh, 7 steps): 21 s on 4 vCPUs (Intel Xeon).", "Our DFT code, r²SCAN relaxation (18 atoms, 5×5×5 k-mesh, 2 steps): 11 s on 16 vCPUs (Intel Xeon).", "Our DFT code, r²SCAN single point with band energies (18 atoms, 3×3×3 k-mesh, bands at 55 k-points): 6 s on 16 vCPUs (AMD EPYC).", "Our DFT code, r²SCAN single point with band energies (18 atoms, 3×3×3 k-mesh, bands at 14 k-points): 15 s on 4 vCPUs (Intel Xeon).", "Our DFT code, r²SCAN+SOC single point with band energies (18 atoms, 3×3×3 k-mesh, bands at 10 k-points): 20 s on 16 vCPUs (Intel Xeon).", "Together these used 16 vCPU-minutes."]}}